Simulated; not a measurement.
{"formula": "CoGa", "space_group": "Pm-3m", "property": "a calculation that gave no result", "of": {"calculation": "a search for hops corrected by DFT", "settings": {"ion": "Co", "by": "interstitial", "directions": 1}}, "method": {"name": "a search for hops corrected by DFT, for the crystal as relaxed in r²SCAN", "program": "UPET 0.3.1, and the DFT code"}, "notes": ["The remaining notes are on the crystal's structure and ground state.", "r²SCAN can give a metal moments that are too large, or that the real one lacks, and can choose the wrong order."], "caution": "The crystal's structure or ground state is in some doubt; see the notes after the results.", "structure": {"cell": {"a": 2.856}, "sites": [["Co", "1a", 0, 0, 0], ["Ga", "1b", 0.5, 0.5, 0.5]], "relaxed_in": "r²SCAN", "starting_structure": "a measured one from the Crystallography Open Database"}, "ground_state": {"method": "r²SCAN", "program": "dft", "energy_above_hull_meV_per_atom": 0, "magnetic_order": "antiferromagnetic"}, "notes_on_the_results": {"notes": ["No barrier is given for interstitial Co, since a calculation of the supercell couldn't be completed. The search ran in the learned potential PET-OMat, in a supercell of 64 atoms that repeats every 9.9 Å, with the crystal's lattice held. The interstitial and its saddles were then relaxed again in a cell of 256 atoms (16.2 Å), whose energies are given. The interstitial can rest in several forms. Form A is a pair of Co atoms 1.96 Å apart that share one Co site. Form B, which is 0.24 eV higher, is at (0.11, 0.11, 0.50), with 2 Co at 2.01 Å and 3 Ga at 2.08 to 2.24 Å. Energies are counted from the interstitial's lowest form. The interstitial's lowest hops are one from form A to form B, in which 2 atoms move together, by 0.98 and 0.90 Å, with its saddle at 0.24 eV; one from form A to form B, in which 2 atoms move together, by 1.27 and 0.98 Å, at 0.24 eV; one from form B to form B, of 0.88 Å along ⟨110⟩, at 0.25 eV. Of 7 candidate hops, 4 were followed to a saddle, and 1 of those proved to be several hops in a row. As the potential relaxes them, without DFT, the hops that it followed to a saddle cross the crystal in all three directions at 0.24 eV. That figure doesn't count as a value. As the potential relaxes it, a form of the interstitial has equivalent places 0.6 Å apart, which the search counts as one. No saddle was sought for the step between them, so if the path needs that step, the barrier may be higher. Every barrier, place, length and energy here, but the perfect crystal's, comes from structures that the learned potential relaxed and DFT didn't. For such a defect a potential can be much farther from DFT than for a simple ion in a salt. In the supercell the potential has 0.10 eV for the saddle that limits its own easiest path, and on the same structures, with no atom moved, a second potential, MACE-MPA-0, has 0.08 eV.", "The remaining notes are on the crystal's structure and ground state.", "In its magnetic order, a distortion strains the crystal by up to 1.9%, which is averaged out in the structure that is given."]}, "run_times": {"this_calculation": ["The learned potential PET-OMat, relaxations and nudged elastic bands for an interstitial's hops, then single points of the smaller cell in MACE-MPA-0 (65 atoms, at least 4 paths, minima and saddles relaxed again with 257 atoms): 5.4 min on 16 vCPUs (AMD EPYC).", "The learned potential PET-OMat, finite-difference Hessian to precondition DFT's steps, 3 runs (65 atoms): 48 to 50 s each on 4 vCPUs (AMD EPYC), summing to 2.5 min.", "r²SCAN single point, with its SCF unconverged, 4 runs (65 atoms, 5×5×5 k-mesh, spin-polarised): 81 min to 8.3 h each on 16 vCPUs (AMD EPYC), summing to 18 h.", "r²SCAN single point, out of memory, 2 runs (65 atoms, 5×5×5 k-mesh, spin-polarised): 2 to 3 s each on 32 vCPUs (AMD EPYC).", "r²SCAN single point, 4 runs (65 atoms, 5×5×5 k-mesh, spin-polarised): 13 to 23 min each on 16 vCPUs (AMD EPYC), summing to 69 min.", "Together these used 303 vCPU-hours."]}}